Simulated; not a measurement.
{"title": "Selective deposition: MoO₂Cl₂ [dichlorodioxomolybdenum] on a layer of the inhibitor nPrCOOH [butanoic acid] on bare Mo(110)", "layer": {"each_molecule_binds_by": "nPrCOOH → C₄H₇O* + O* + ½ H₂", "molecules_in_the_full_cell": 6, "molecules_per_nm2": 3.9, "note": "The layer is taken as given here, whether or not it would form and last at a process's temperature."}, "notation": "A star marks what is bound to the surface, and an inhibitor's group is written as its formula in square brackets.", "series": [{"series": "Selective deposition: MoO₂Cl₂ [dichlorodioxomolybdenum] on a layer of nPrCOOH [butanoic acid] on each surface", "what_changes": "the surface"}, {"series": "Selective deposition: each precursor on a layer of nPrCOOH [butanoic acid] on bare Mo(110)", "what_changes": "the precursor"}, {"series": "Selective deposition: MoO₂Cl₂ [dichlorodioxomolybdenum] on a layer of each inhibitor on bare Mo(110)", "what_changes": "the inhibitor"}], "method": {"slab": "The slab was cut from the bulk crystal, with 4 atomic layers. The lowest 2 are held at the bulk's places. Its pattern was then repeated in a wider cell. Learned potentials proposed the layer's packing. For this record DFT relaxed all but the 44 held atoms of the slab's 166 (Mo₈₈C₂₄H₄₂O₁₂), in a periodic cell of 12.96 by 13.34 Å at 117° (1.54 nm²) that is 27.5 Å high. Those atoms and that height are the full layer's.", "dft": "Plane-wave PAW DFT, with a cutoff of 540 eV (around which the plane waves fade out), a 2×2 mesh of k-points shifted from Γ by 0.5 and 0.5 of a step, Gaussian smearing of 0.2 eV and a dipole correction. Each gas is one molecule in a box, at the same cutoff. Structures were converged on r²SCAN+rVV10's own forces, to 0.05 eV/Å, or at worst 0.1, unless a doubt says otherwise, by our optimiser, in which a learned potential only chooses the next point. Each energy is then a single point with a search for lower electronic states, magnetic ones included. The values in optB88-vdW and rev-vdW-DF2 are such single points on r²SCAN+rVV10's structures, and not those methods' own minima or saddles.", "search": "The structures were proposed by the potential PET-MAD (PET-MAD-S 1.6, learned from r²SCAN without spin), with D3(BJ) added. For binding, the whole precursor was dropped on the layer from up to 32 starts, and the lowest were briefly annealed with the layer. A reaction's own start counts as bound too, unless the potential's way in to it has a hump that would hinder it. A lower start behind such a hump is noted, or listed as a reaction if it binds by over 1.8 eV. Each search's energies count from the lowest, in DFT, of a few forms of the layer alone, among them any lower one that it had itself made. These reactions were searched, unless a note says otherwise: the sort that is fastest on the clean face and up to two others, at the roomiest places that the layer leaves, and the likeliest of a few sorts of attack on the inhibitor. For each, the precursor was lowered into the layer from up to 32 starts, held with its bonds half made, and annealed. The lowest structures were climbed to saddles, or scanned along those bonds. Where the top was low, the precursor was also drawn back out by stages, to look for a higher point on its way in. DFT then converged the best path's top and its products, but didn't follow the path between them. A saddle has a negative curvature in DFT along the reacting bonds, and may have soft unstable motions besides. Where none was reached, the top is a structure that springs held, without the springs' energy, which can lie above or below the true saddle. Where the way in has a top too, the values are for the one whose free energy at 500 K is estimated to be higher, and each rate takes whichever is higher by its own method and temperature. A second learned potential also annealed some of the best structures, and its structure is used where DFT found that clearly lower. A lower pose or path, or another reaction altogether, may exist.", "warnings": "The optimiser's points go through the program's interface for dynamics, which can warn of a trajectory's energy whenever the search jumps to an unrelated structure. A real change of electronic state at a given structure shows against its single point, and is then listed as a doubt.", "states": "All of these are r²SCAN+rVV10's, unless a key names another method. An atom's number is its place in the cell, and a bonded neighbour is any atom within about 1.3 times the sum of the covalent radii, which at a saddle can be a mere contact. Energies count from the surface before the step, with any arriving gas far away. Atoms' moments are Hirshfeld's. The dipole is the whole cell's, and is positive where its positive end is on top. The room above a site is the mean distance to the inhibitors' nearest heavy atom from points 1.5, 3 and 4.5 Å above it, each counted up to 6 Å. Positions are those of the precursor and the atoms that hold it, with the vacuum along +z.", "rates": "Rates are by transition-state theory, from each named method's energies on r²SCAN+rVV10's structures, with a value for each temperature. The spread is the range of the methods' logarithms. rev-vdW-DF2 and optB88-vdW are close kin, so their agreement shows little. Gases are ideal, with their translation, rigid rotation, symmetry number and spin. Vibrations from the clean face are r²SCAN+rVV10's harmonic ones for the same sort of state without the inhibitor, so they leave out any entropy that crowding takes. Estimated vibrations come from a rule of ours, which turns a gas's rigid motions into soft vibrations and is fitted to calculated ones, so their prefactors are only typical ones. On 919 calculated states, most of them outside that fit, it misses the free energy's thermal part by 12% on average (about 13-fold in a rate at 280 °C), and by far more with bulky ligands, so it's shifted to match a like calculated state where there is one. Every site is taken to cover 0.2 nm², to match the calculated one, to ignore its neighbours and to trap each molecule that strikes it while it's empty. Desorption follows from that by detailed balance. “At once” marks a constant over kT/h, about 10¹³ s⁻¹, where this theory fails and no spread is given. A reaction's rate is how fast an unreacted site is converted for good, if that were its only reaction. A product can fall back until its by-product leaves, or until a further step uses it up, which is assumed to take a second. Only the time that a site spends unreacted is counted, unless a reaction's note says otherwise, so a rate can exceed that step's. The rate includes the wait for a molecule, so it can't exceed the collisions, and methods that all reach that limit may still differ on the barrier. Tunnelling, other conformers and a weakly bound molecule's free gliding are left out, so the spread isn't the whole error. These are single steps on an ideal face, and not rates of growth. An unbonded top on the way in has a loose molecule's estimate, plus 0.14 eV at 500 K, which is the mean excess of six such tops' own vibrations on oxides."}, "known_errors": ["This method's transition states missed our check against measurements: r²SCAN+rVV10 put 18 of 19, mostly of small molecules on silicon and metals, lower against the gas than experiments do, and was off by 0.38 eV on average (76% of their mean size, or 3.7 decades in a rate at 250 °C), and rev-vdW-DF2 by 0.30 eV (59%). A second check judged r²SCAN+rVV10's mean errors by pass marks that we fixed beforehand. Its measurements are mostly of small molecules, and its desorptions mostly of weakly bound ones, near 200 K. The 55 free-energy barriers to desorption from metals were 22% off, mostly too high, which passes, but is no better than guessing one value for all (rev-vdW-DF2 was 30% off, mostly too low, and misses). Without Au and Ag r²SCAN+rVV10's error is 32%, which would miss. The 31 on bare oxides and graphite were 18% off, which passes (rev-vdW-DF2 was 29% off, and misses). The 20 prefactors of desorption were 1.5 decades off, mostly too high, which only just passes, but is no better than guessing one value for all. The 16 free-energy barriers to a first reaction on metals were 26% off, mostly too low, which misses (rev-vdW-DF2 was 26% off, mostly too low, and misses). The 14 free-energy barriers to a layer's decomposition on metals were 51% off, mostly too high, which misses, and is no better than guessing one value for all (rev-vdW-DF2 was 50% off, and misses). The worst was four times too high, in a perfect layer that left its fragments no free site, and 3 more layers gave no value. The 10 chances that a precursor reacts at a collision were 4.2 decades off, too high in 8, which misses, and is no better than guessing one value for all (rev-vdW-DF2 was 4.0 decades off, too high in 8, and misses). About half of those references are our estimates from the dose that saturates a face, whereas the calculation is for its best site. The 12 chances that H₂ or CH₄ reacts at a collision with a metal were 1.6 decades off, too high in 12, which passes (rev-vdW-DF2 was 1.0 decades off, too high in 10, and passes). The 43 full layers' densities were 27% off, which misses. On metals the outcome was right for 42 of 43 molecules that react on heating, and 18 of 27 that leave whole, which misses. Another 5 of its slowest cases hadn't ended. No rate was checked for a precursor of Mo, Ru or Hf, on a native oxide, or for any precursor on a layer.", "The layer is one packing in a small periodic cell, on an ideal slab, and a missing molecule repeats in every cell. A real layer has a range of gaps, and boundaries and dirt, and can spread aside to make room. A co-reactant can also change it, as by hydrolysing a silane's remaining ligands. So these numbers don't say whether a real film grows. No barrier in a layer has been checked against a measurement.", "Forty cases on layers were searched again, from another seed and with twice the effort. In r²SCAN+rVV10, 76 bound states moved by 0.06 eV on average (5% of the binding), and three were lower by 0.2 to 0.9 eV. 126 reactions' tops moved by 0.15 eV (13% of their mean distance from the gas's level): 12 were lower by 0.2 to 1.3 eV, and 14 higher by 0.2 to 1.0. So the fastest rate at 250 °C moved over a hundredfold on 17 of 75 faces. Both searches share their potentials and their rules for sites, and can miss the same path.", "Outside the rates, energies are electronic ones, extrapolated to no smearing, with no zero-point, thermal or entropy terms and no spin–orbit coupling. They hold for this slab and coverage, and the slab's size wasn't varied for this case.", "These are calculated steps on ideal slabs, and no forecast of whether or where a film grows, even where the methods agree. A rule that we built on such steps called 22 of 50 published cases of selective deposition rightly (44%), where always saying “no selectivity” gets 25."], "on_the_full_layer": {"the_layer_alone": {"room_above_the_roomiest_site_Å": 2.2, "work_function_eV": 3.97, "dipole_e_Å": 0.73}, "binding": {"doubts": ["Some of these results are doubtful; see the notes after them."], "value": {"quantity": "adsorption energy of the whole precursor, which is negative where it binds", "eV": {"r²SCAN+rVV10": -1.42, "optB88-vdW": -1.16, "rev-vdW-DF2": -0.89}, "agreement": "The slab's 3 methods with dispersion agree on the sign, and span 0.53 eV, or 37% of r²SCAN+rVV10's value."}, "held_by": "bonding of its O to the face's Mo, bonding of its Mo to an inhibitor's O and bonding of its Mo to the face's Mo", "shortest_distances_Å": {"its O to the face's Mo": 1.99, "its Mo to an inhibitor's O": 2.18}, "height_of_its_Mo_above_the_undisturbed_layer's_highest_heavy_atom_Å": -2.0, "bader_charge_of_the_bound_molecule_e": -0.66, "notes_on_the_results": {"doubts": ["The whole precursor binds more strongly once it has entered between the inhibitors, which is listed as a reaction.", "The search moved inhibitors by up to 1.9 Å across the face, and the energies include that. No barrier to those moves was calculated, so the layer may block more than this shows."]}}, "reactions": [{"sort": "scission of its Mo–Cl bond", "equation": "MoO₂Cl₂ → MoO₂Cl* + Cl*"}, {"sort": "scission of its Mo–O bond", "equation": "MoO₂Cl₂ → MoOCl₂* + O*"}, {"sort": "an attack at the O that anchors the inhibitor, with a ligand going to the face's Mo", "equation": "[O]* + MoO₂Cl₂ → Cl* + [O]MoO₂Cl*"}, {"sort": "the whole precursor's entry between the inhibitors, to bind there", "equation": "MoO₂Cl₂ → MoO₂Cl₂*, between the inhibitors"}], "rates": {"celsius": [250, 400, 550], "gas_pressure_Pa": 10, "log10_collisions_with_a_site_per_second": [4.2, 4.2, 4.1], "the_whole_molecule": {"vibrations": "estimated", "entropy_of_adsorption_J_per_mol_K_at_400_C_and_1_bar": -196, "desorption": {"log10_prefactor_per_second_at_400_C": 18.2, "arrhenius_activation_energy_eV_at_400_C": {"r²SCAN+rVV10": 1.31, "rev-vdW-DF2": 0.78, "optB88-vdW": 1.05}, "log10_rate_constant_per_second": {"r²SCAN+rVV10": [5.5, 8.4, 10.1], "rev-vdW-DF2": [10.6, 12.3, "at once"], "optB88-vdW": [8.1, 10.3, 11.7], "spread": [5.1, 3.9, null]}}, "log10_share_of_sites_taken_if_it_did_not_react": {"r²SCAN+rVV10": [-1.3, -4.2, -6.0], "rev-vdW-DF2": [-6.4, -8.2, -9.3], "optB88-vdW": [-3.8, -6.2, -7.6], "spread": [5.1, 4.0, 3.3]}}, "reactions": [{"equation": "MoO₂Cl₂ → MoO₂Cl* + Cl*"}, {"equation": "MoO₂Cl₂ → MoOCl₂* + O*"}, {"equation": "[O]* + MoO₂Cl₂ → Cl* + [O]MoO₂Cl*, where the inhibitor's group is in square brackets", "note": "By r²SCAN+rVV10 at 400 °C its product mostly falls back, so its rate rests on the assumed further step, and would be higher if that is quicker.", "vibrations": "estimated", "over_its_transition_state_from_the_bound_molecule": {"log10_prefactor_per_second_at_400_C": 13.2, "arrhenius_activation_energy_eV_at_400_C": {"r²SCAN+rVV10": 0.73, "rev-vdW-DF2": 0.68, "optB88-vdW": 0.68}, "log10_rate_constant_per_second": {"r²SCAN+rVV10": [6.2, 7.8, 8.8], "rev-vdW-DF2": [6.7, 8.1, 9.1], "optB88-vdW": [6.7, 8.1, 9.0], "spread": [0.5, 0.3, 0.3]}}, "log10_reverse_rate_constant_per_second": {"r²SCAN+rVV10": [1.1, 3.8, 5.5], "rev-vdW-DF2": [1.2, 3.8, 5.6], "optB88-vdW": [3.1, 5.4, 6.8], "spread": [2.0, 1.6, 1.3]}, "log10_rate_of_first_reaching_its_product_per_site_per_second": {"r²SCAN+rVV10": [4.1, 3.5, 2.7], "rev-vdW-DF2": [0.3, 0.0, -0.2], "optB88-vdW": [2.8, 1.9, 1.4], "spread": [3.8, 3.5, 2.9]}, "log10_rate_per_site_per_second_if_it_were_the_only_reaction": {"r²SCAN+rVV10": [3.7, -0.2, -2.7], "rev-vdW-DF2": [-0.9, -3.9, -5.7], "optB88-vdW": [-0.3, -3.4, -5.4], "spread": [4.6, 3.7, 3.0]}}, {"equation": "MoO₂Cl₂ → MoO₂Cl₂*, between the inhibitors"}]}}, "on_the_layer_with_one_molecule_missing": {"the_layer_alone": {"room_above_the_roomiest_site_Å": 2.5, "work_function_eV": 3.94, "dipole_e_Å": 0.76}, "binding": {"value": {"quantity": "adsorption energy of the whole precursor, which is negative where it binds", "eV": {"r²SCAN+rVV10": -2.78, "optB88-vdW": -2.53, "rev-vdW-DF2": -2.35}, "agreement": "The slab's 3 methods with dispersion agree on the sign, and span 0.43 eV, or 15% of r²SCAN+rVV10's value."}, "held_by": "bonding of its Mo to the face's Mo, bonding of its O to the face's Mo and bonding of its Mo to an inhibitor's O", "shortest_distances_Å": {"its Mo to an inhibitor's O": 2.09, "its O to the face's Mo": 2.06, "its Mo to the face's Mo": 2.68}, "height_of_its_Mo_above_the_undisturbed_layer's_highest_heavy_atom_Å": -2.6, "bader_charge_of_the_bound_molecule_e": -0.84}, "reactions": [{"sort": "scission of its Mo–Cl bond", "equation": "MoO₂Cl₂ → MoO₂Cl* + Cl*", "outcome": "The learned potential found no barrier to the change of bonds, and DFT didn't test that.", "values": [{"quantity": "reaction energy with all the products on the surface, from the layer and the gas apart", "eV": {"r²SCAN+rVV10": -2.38, "optB88-vdW": -2.14, "rev-vdW-DF2": -2.01}, "agreement": "The slab's 3 methods with dispersion agree on the sign, and span 0.37 eV, or 16% of r²SCAN+rVV10's value."}], "states": [{"state": "the products on the surface", "energy_eV": -2.38, "lengths_Å": {"Mo154–Cl158": 2.83, "Mo154–Mo67": 2.73, "Cl158–Mo67": 2.54}, "height_of_its_Mo_above_the_undisturbed_layer's_highest_heavy_atom_Å": -2.9, "bonded_neighbours_Å": {"Mo67": "O114 2.11, Cl158 2.54, 11 Mo at 2.73 to 3.32", "Mo154": "O155 1.67, O156 1.90, Cl157 2.33, Cl158 2.83, Mo67 2.73, Mo83 2.85, Mo87 3.04", "Cl158": "Mo67 2.54, Mo70 2.56, Mo154 2.83"}, "bader_charges_e": {"Mo67": 0.51, "Mo154": 1.79, "Cl158": -0.59}, "work_function_eV": 4.42, "dipole_e_Å": 0.34}], "positions_Å": {"the products on the surface": "Mo67 6.17 6.55 12.86; Mo70 3.46 5.95 12.72; Mo82 9.15 9.78 12.80; Mo83 8.83 7.17 12.76; Mo87 6.44 9.25 12.62; Mo154 7.28 7.69 15.09; O155 7.66 6.31 15.95; O156 8.90 8.46 14.48; Cl157 6.30 9.19 16.57; Cl158 4.63 6.69 14.88"}}], "not_searched": ["No further reaction was searched, since in the learned potential the precursor reacts freely with the face itself."], "rates": {"celsius": [250, 400, 550], "gas_pressure_Pa": 10, "log10_collisions_with_a_site_per_second": [4.2, 4.2, 4.1], "the_whole_molecule": {"vibrations": "estimated", "entropy_of_adsorption_J_per_mol_K_at_400_C_and_1_bar": -196, "desorption": {"log10_prefactor_per_second_at_400_C": 18.2, "arrhenius_activation_energy_eV_at_400_C": {"r²SCAN+rVV10": 2.67, "rev-vdW-DF2": 2.23, "optB88-vdW": 2.42}, "log10_rate_constant_per_second": {"r²SCAN+rVV10": [-7.6, -1.8, 1.8], "rev-vdW-DF2": [-3.4, 1.5, 4.5], "optB88-vdW": [-5.2, 0.1, 3.3], "spread": [4.2, 3.3, 2.7]}}, "log10_share_of_sites_taken_if_it_did_not_react": {"r²SCAN+rVV10": [0.0, 0.0, 0.0], "rev-vdW-DF2": [0.0, 0.0, -0.5], "optB88-vdW": [0.0, 0.0, -0.1], "spread": [0.0, 0.0, 0.5]}}, "reactions": [{"equation": "MoO₂Cl₂ → MoO₂Cl* + Cl*", "note": "No barrier was found on the path to its product. By r²SCAN+rVV10 at 250 °C its product mostly falls back, so its rate rests on the assumed further step, and would be higher if that is quicker, as when its parts move apart on the metal or one of them desorbs.", "vibrations": "from the clean face and estimated", "log10_rate_of_first_reaching_its_product_per_site_per_second": {"r²SCAN+rVV10": [4.2, 4.2, 4.1], "rev-vdW-DF2": [4.2, 4.2, 4.1], "optB88-vdW": [4.2, 4.2, 4.1], "spread": [0.0, 0.0, 0.0]}, "log10_rate_per_site_per_second": {"r²SCAN+rVV10": [-3.8, -3.0, -2.4], "rev-vdW-DF2": [-3.2, -2.5, -2.6], "optB88-vdW": [-3.8, -3.0, -2.5], "spread": [0.6, 0.5, 0.2]}}]}}, "run_times": ["annealing of the layer with the learned potential PET-MAD and D3(BJ), 2 runs (153 to 166 atoms): 507 to 950 s each on 16 vCPUs (AMD EPYC).", "search for the precursor's poses on the layer with the learned potential PET-MAD and D3(BJ), 2 runs (158 to 171 atoms): 842 to 1,016 s each on 16 vCPUs (AMD EPYC).", "search for the precursor's reaction in the layer with the learned potential PET-MAD and D3(BJ), 4 runs (158 to 171 atoms): 3,072 to 5,652 s each on 16 vCPUs (AMD EPYC).", "r²SCAN+rVV10 relaxation of a molecule in the DFT code, with the learned potential PET-MAD choosing the steps, 2 runs (5 atoms): 22 to 224 s each on 8 vCPUs (AMD EPYC, Intel Xeon).", "r²SCAN+rVV10 single point of a molecule in the DFT code, with a search for lower electronic states, 2 runs (5 atoms): 33 to 99 s each on 8 vCPUs (AMD EPYC, Intel Xeon).", "r²SCAN+rVV10 relaxation, with the learned potential PET-MAD choosing the steps, 20 runs (153 to 171 atoms): 104 to 2,962 s each on 16 vCPUs (AMD EPYC, Intel Xeon).", "anneals by molecular dynamics, and relaxations with a learned potential, and not DFT, 5 runs (158 to 171 atoms): 96 to 194 s each on one shared H100.", "r²SCAN+rVV10 single point, with a search for lower electronic states, 16 runs (153 to 171 atoms): 1,071 to 6,053 s each on 16 vCPUs (AMD EPYC, Intel Xeon).", "r²SCAN+rVV10 relaxation, with the learned potential PET-MAD choosing the steps, 4 runs (158 to 171 atoms): 807 to 963 s each on 32 vCPUs (AMD EPYC, Intel Xeon).", "r²SCAN+rVV10 single point, with a search for lower electronic states, 6 runs (158 to 171 atoms): 437 to 1,029 s each on 32 vCPUs (AMD EPYC, Intel Xeon).", "r²SCAN+rVV10 held relaxation, with the learned potential PET-MAD choosing the steps, 2 runs (171 atoms): 571 to 1,578 s each on 16 vCPUs (AMD EPYC, Intel Xeon).", "r²SCAN+rVV10 search for a saddle in the DFT code, with the learned potential PET-MAD choosing the steps, 4 runs (171 atoms): 547 to 2,442 s each on 16 vCPUs (AMD EPYC, Intel Xeon).", "r²SCAN+rVV10 search for a saddle in the DFT code, with the learned potential PET-MAD choosing the steps, 2 runs (171 atoms): 3,009 to 3,268 s each on 32 vCPUs (Intel Xeon).", "rev-vdW-DF2 single point, with a search for lower electronic states, 9 runs (153 to 171 atoms): 566 to 1,856 s each on 16 vCPUs (AMD EPYC, Intel Xeon).", "optB88-vdW single point, with a search for lower electronic states, 9 runs (153 to 171 atoms): 708 to 2,275 s each on 16 vCPUs (AMD EPYC, Intel Xeon).", "rev-vdW-DF2 single point of a molecule in the DFT code, with a search for lower electronic states, 2 runs (5 atoms): 16 to 26 s each on 8 vCPUs (AMD EPYC).", "optB88-vdW single point of a molecule in the DFT code, with a search for lower electronic states, 2 runs (5 atoms): 15 to 28 s each on 8 vCPUs (AMD EPYC).", "rev-vdW-DF2 single point, with a search for lower electronic states, 6 runs (171 atoms): 359 to 1,522 s each on 32 vCPUs (AMD EPYC, Intel Xeon).", "optB88-vdW single point, with a search for lower electronic states, 6 runs (171 atoms): 270 to 1,548 s each on 32 vCPUs (AMD EPYC, Intel Xeon)."]}